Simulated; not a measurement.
{"formula": "Rh2ZnAl", "space_group": "P4/mmm", "property": "plasma frequency and Fermi velocity", "method": {"name": "r²SCAN", "program": "The DFT code and BoltzTraP2 26.3.1", "known_error": "In our tests on 28 metals, its plasma frequencies missed the measured ones by 13% in the median and were mostly too high, most of all in the magnets Fe and FeSn, at 1.7 and 2.6 times the measured."}, "notes": ["BoltzTraP2 interpolated the bands from 354 irreducible k-points. The sums over the Fermi surface are at 300 K, without spin–orbit coupling. The plasma frequency is Drude's, unscreened. All electrons are taken to have one mean free path λ, which isn't calculated. Correlations that make electrons heavier are left out."], "values": {"plasma_frequency_eV": 5.96, "rms_fermi_velocity_1e5_m_per_s": 8.26, "resistivity_times_mean_free_path_1e-16_ohm_m2": 11.9, "lowest_plasma_frequency_eV": 5.46, "highest_plasma_frequency_eV": 6.2, "resistivity_times_mean_free_path_along_best_axis_1e-16_ohm_m2": 11.1, "resistivity_times_mean_free_path_along_worst_axis_1e-16_ohm_m2": 14.1}, "structure": {"cell": {"a": 2.973, "c": 5.977}, "sites": [["Rh", "2g", 0, 0, 0.2553], ["Zn", "1c", 0.5, 0.5, 0], ["Al", "1d", 0.5, 0.5, 0.5]], "relaxed_in": "r²SCAN", "starting_structure": "a calculated one from the Open Quantum Materials Database"}, "ground_state": {"method": "r²SCAN", "program": "dft", "energy_above_hull_meV_per_atom": 0, "magnetic_order": "none"}, "notes_on_the_results": {"notes": ["The plasma frequency is 6.20 eV in the ab plane and 5.46 along c, with a root mean square of 5.96. On their own k-mesh, these sums have 0.26 states per eV and atom at the Fermi level.", "The resistivity times λ is 11.1 × 10⁻¹⁶ Ω m² in the ab plane and 14.1 along c, with a harmonic mean of 11.9."]}, "run_times": {"this_property": ["r²SCAN single point with band energies, 3 runs (4 atoms, 800 k-points): from 9 s (bands at 140 k-points) to 12 s (bands at 320 k-points) on 4 vCPUs (AMD EPYC), summing to 30 s.", "BoltzTraP2, band interpolation and Boltzmann transport, 2 runs (4 atoms, 6 bands): 13 s (140 irreducible k-points) and 15 s (354 irreducible k-points) on 4 vCPUs (AMD EPYC).", "Together these used 3.9 vCPU-minutes."]}}